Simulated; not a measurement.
{"material": "VNi₂ on SiGe(110)", "family": "metallic compounds on silicon and germanium", "design": {"semiconductor": "SiGe", "face": "(110)", "contact": "VNi2"}, "name": "VNi₂ on SiGe(110)", "semiconductor": "SiGe", "semiconductor_face": "(110)", "contact": "VNi2", "contact_structure": "relaxed from COD 1523674", "contact_space_group": "Immm", "spin": "none, so any magnetic order is left out", "terminating_element": null, "segregated_element": null, "method": "Periodic cells of alternating semiconductor and contact, each with two interfaces and its own orientation of the contact, which takes the strain. The learned potential PET-MAD chose each cell's endings and arrangement. Our DFT code then relaxed all but the semiconductor's middle in r²SCAN (PAW, 480 eV). A barrier joins r²SCAN's Fermi level to the bulk's HSE06 band edges through the electrostatic potential in that middle, with spin–orbit coupling in the valence edge. It and the interface energy are means of the cell's two interfaces. The interface energy is against the bulk semiconductor and the strained contact, whose strain energy is the learned potential's, at the chemical potentials given, which are in the middle of any range that is left free, and against the pure element for any added atoms. That with no reservoir has each cell at the potentials that favour it least, of those that the two crystals allow. A relaxation has settled once its forces are under 0.12 eV/Å and the next step promises under 0.03 eV, or once they are under 0.35 eV/Å and two steps have gained under 0.03 eV.", "check_against_measurements": {"summary": "This method failed its comparison with measurements on such contacts. Against published barriers of 12 compound contacts on Si and Ge, half of them sputtered nitrides and most with one reading, it was 0.30 eV off (root mean square). The difference between two contacts was 0.36 eV off, which is worse than the 0.26 eV of predicting none, and had the right sign in only 7 of 18 pairs that differ by 0.2 eV or more. Three of the nitrides, including the worst miss, had an amorphous layer at the interface, which the calculation lacks, but it fails without them too. SiGe and interface energies are unchecked. So these values are this method's, and aren't known to be a real contact's.", "properties": {}}, "notes": ["every interface is clean and at 0 K; the search lets the outer 3 to 4 Å of each crystal mix, which for a reactive metal can take up most or all of the contact, as that may be only 11 Å thick", "the search is short and can miss the lowest arrangement, and the barriers have no image lowering or band bending", "the k-mesh is shifted to leave out the zone's centre, so states at a band's very edge aren't sampled; a negative barrier means that the Fermi level lies in the band, and its size is rough", "VASP supplied the band edges' small steps from the k-mesh to the true extrema, and the spin–orbit shift", "SiGe is an ordered crystal, which stands for the alloy with equal parts"], "caution": "Some of these results are doubtful; see the notes after them.", "electron_barrier_eV": 0.71, "hole_barrier_eV": 0.32, "hse06_band_gap_eV": 1.03, "interface_energy_J_per_m2": 0.16, "interface_energy_with_no_reservoir_J_per_m2": 0.4, "values_are": "means over the cells", "cells_without_a_result": 0, "barrier_standard_error_eV": 0.07, "barrier_standard_error_is": "from the 0.14 eV by which such a contact's cells usually scatter", "chemical_potentials_against_the_elements_eV": {"Si": 0.01, "Ge": 0.01, "V": -0.35, "Ni": -0.17}, "cells": [{"contact_face": "(001)", "contact_strains_percent": [4.6, 4.5], "area_angstrom2": 87.0, "formula": "Ge56Ni70Si58V27", "electron_barrier_eV": 0.66, "hole_barrier_eV": 0.37, "interface_energy_J_per_m2": -0.02, "k_mesh": [4, 2, 1], "largest_force_eV_per_angstrom": 0.055, "relaxation_settled": true, "thickest_mixed_layer_angstrom": 3.4, "contact_atoms": 97, "contact_atoms_over_3.6_angstrom_from_the_semiconductors": 40, "structure_from_the_learned_potential": {"lattice_angstrom": [[7.841, 0.0, 0.0], [0.0, 11.089, 0.0], [-2.579, 0.941, 39.147]], "species": ["V", "V", "V", "V", "V", "V", "V", "V", "V", "Ni", "Ni", "Ni", "Ni", "Ni", "Ni", "Ni", "Ni", "Ni", "Si", "Ni", "Si", "Si", "Ni", "Si", "Si", "Ni", "Ni", "Ni", "Ni", "Ge", "Ni", "Ge", "Ge", "Ni", "Ge", "Ni", "Si", "Ge", "Ge", "Si", "Ge", "Ge", "Si", "Si", "Ge", "Si", "Si", "Ge", "Si", "Ge", "Si", "Ge", "Si", "Ge", "Si", "Si", "Ge", "Ge", "Si", "Ge", "Si", "Si", "Si", "Si", "Ge", "Ge", "Ge", "Ge", "Si", "Si", "Si", "Si", "Ge", "Ge", "Ge", "Ge", "Si", "Si", "Si", "Si", "Ge", "Ge", "Ge", "Ge", "Si", "Si", "Si", "Si", "Ge", "Ge", "Ge", "Ge", "Si", "Si", "Si", "Si", "Ge", "Ge", "Ge", "Ge", "Si", "Si", "Si", "Si", "Ge", "Ge", "Ge", "Ge", "Si", "Si", "Si", "Si", "Ge", "Ge", "Ge", "Ge", "Si", "Si", "Ge", "Si", "Si", "Ge", "Ge", "Ge", "Ge", "Si", "Si", "Ge", "Si", "Ge", "Si", "Ni", "Ge", "Ni", "Ge", "Ge", "Ni", "Ni", "Ge", "Ni", "Ni", "Ni", "Si", "Ni", "Ni", "Si", "Ni", "Ge", "Ni", "Si", "Ni", "Ni", "Ni", "Si", "Ni", "Ni", "Si", "V", "V", "V", "V", "V", "V", "V", "V", "V", "Ni", "Ni", "Ni", "Ni", "Ni", "Ni", "Ni", "Ni", "Ni", "Ni", "Ni", "Ni", "Ni", "Ni", "Ni", "Ni", "Ni", "Ni", "V", "V", "V", "V", "V", "V", "V", "V", "V", "Ni", "Ni", "Ni", "Ni", "Ni", "Ni", "Ni", "Ni", "Ni", "Ni", "Ni", "Ni", "Ni", "Ni", "Ni", "Ni", "Ni", "Ni"], "cartesian_positions_angstrom": [[5.826, 10.908, -17.358], [0.692, 3.37, -17.333], [3.444, 7.036, -17.272], [1.532, 0.738, -17.261], [4.19, 4.525, -17.244], [6.938, 8.122, -17.236], [7.706, 5.712, -17.088], [5.029, 2.231, -17.109], [2.512, 9.459, -17.038], [5.027, 8.976, -16.014], [3.841, 0.399, -15.972], [7.551, 10.181, -15.95], [1.378, 7.316, -15.859], [7.348, 1.564, -15.882], [6.364, 3.921, -15.848], [2.173, 4.991, -15.829], [5.48, 6.376, -15.827], [2.584, 2.536, -15.799], [3.44, 7.807, -14.935], [1.523, 0.395, -14.913], [4.221, 3.812, -14.891], [0.551, 3.372, -14.9], [7.163, 8.048, -14.84], [1.287, 9.244, -14.662], [5.639, 10.691, -14.703], [7.809, 5.552, -14.487], [5.38, 1.875, -14.284], [3.309, 10.046, -14.114], [3.86, 5.82, -13.87], [3.211, 1.292, -13.602], [5.117, 8.646, -13.602], [7.544, 0.654, -13.436], [1.681, 6.672, -13.436], [1.93, 4.29, -13.383], [6.055, 6.552, -13.37], [5.815, 4.255, -13.288], [6.2, 2.372, -12.16], [0.06, 4.181, -11.969], [3.97, 4.389, -11.863], [2.284, 2.669, -11.854], [3.78, 9.607, -11.846], [7.779, 9.829, -11.686], [1.793, 8.314, -11.668], [5.931, 8.347, -11.568], [5.892, 1.405, -9.938], [3.952, 11.061, -9.918], [7.841, 5.466, -9.872], [2.016, 1.408, -9.82], [3.891, 5.604, -9.805], [1.889, 6.92, -9.732], [0.025, 0.063, -9.732], [5.902, 6.88, -9.71], [5.857, 2.762, -7.928], [3.935, 9.707, -7.894], [1.981, 2.778, -7.852], [1.958, 8.328, -7.811], [7.836, 4.123, -7.885], [3.922, 4.181, -7.868], [5.904, 8.327, -7.809], [0.016, 9.729, -7.8], [-0.005, 0.027, -5.859], [0.001, 5.523, -5.907], [3.925, -0.008, -5.906], [3.928, 5.541, -5.885], [5.891, 6.926, -5.868], [5.87, 1.403, -5.917], [1.964, 6.923, -5.871], [1.972, 1.388, -5.887], [1.96, 2.772, -3.921], [1.96, 8.317, -3.921], [5.881, 2.772, -3.921], [5.881, 8.317, -3.921], [0.0, 9.703, -3.921], [0.0, 4.158, -3.921], [3.921, 9.703, -3.921], [3.921, 4.158, -3.921], [3.921, 5.545, -1.96], [3.921, 0.0, -1.96], [0.0, 5.545, -1.96], [0.0, 0.0, -1.96], [1.96, 1.386, -1.96], [1.96, 6.931, -1.96], [5.881, 1.386, -1.96], [5.881, 6.931, -1.96], [5.881, 8.317, 0.0], [5.881, 2.772, 0.0], [1.96, 8.317, 0.0], [1.96, 2.772, 0.0], [3.921, 4.158, 0.0], [3.921, 9.703, 0.0], [0.0, 4.158, 0.0], [0.0, 9.703, 0.0], [0.0, 0.0, 1.96], [0.0, 5.545, 1.96], [3.921, 0.0, 1.96], [3.921, 5.545, 1.96], [5.881, 6.931, 1.96], [5.881, 1.386, 1.96], [1.96, 6.931, 1.96], [1.96, 1.386, 1.96], [1.96, 2.772, 3.921], [1.96, 8.317, 3.921], [5.881, 2.772, 3.921], [5.881, 8.317, 3.921], [0.0, 9.703, 3.921], [0.0, 4.158, 3.921], [3.921, 9.703, 3.921], [3.921, 4.158, 3.921], [3.915, 5.491, 5.951], [3.922, -0.014, 5.929], [-0.008, 5.556, 5.839], [0.003, -0.005, 5.924], [1.978, 1.399, 5.924], [1.965, 6.886, 5.812], [5.88, 1.394, 5.916], [5.854, 6.896, 5.822], [1.894, 8.235, 7.749], [5.877, 2.893, 7.817], [0.042, 4.202, 7.789], [2.04, 2.853, 7.86], [5.827, 8.229, 7.788], [3.849, 9.604, 7.847], [7.804, 9.65, 7.873], [3.954, 4.339, 8.122], [2.105, 6.704, 9.597], [5.762, 6.7, 9.6], [7.788, 5.558, 9.848], [6.117, 1.73, 9.874], [-0.012, 10.984, 9.931], [1.965, 1.765, 9.99], [3.761, 10.468, 10.102], [4.02, 5.533, 10.281], [6.293, 8.633, 10.902], [5.788, 10.851, 10.947], [0.184, 3.434, 11.032], [2.427, 8.539, 11.195], [1.806, 10.903, 11.242], [3.948, 1.297, 11.28], [4.486, 3.58, 11.376], [0.507, 7.028, 11.797], [6.199, 5.198, 11.817], [2.317, 3.093, 12.04], [4.679, 6.943, 12.138], [6.31, 2.44, 12.152], [4.363, 9.29, 12.21], [1.81, 5.289, 12.403], [7.54, 0.406, 12.444], [0.382, 9.311, 12.471], [3.866, 4.992, 13.256], [5.358, 0.17, 13.256], [2.82, 7.417, 13.36], [6.355, 8.176, 13.346], [0.304, 3.73, 13.408], [1.448, 1.35, 13.422], [2.336, 10.014, 13.515], [4.347, 2.375, 13.521], [7.337, 6.012, 13.622], [5.934, 4.109, 14.589], [6.839, 1.838, 14.619], [4.305, 9.133, 14.705], [0.756, 8.041, 14.713], [5.057, 6.632, 14.725], [7.719, 10.483, 14.705], [2.457, 3.243, 14.732], [1.672, 5.62, 14.818], [3.392, 0.602, 14.821], [0.291, 3.664, 15.875], [4.664, 2.441, 15.924], [1.204, 1.214, 15.852], [7.262, 6.111, 15.92], [3.815, 4.902, 15.892], [6.434, 8.577, 15.853], [2.969, 7.406, 15.895], [5.561, -0.055, 15.814], [2.06, 9.825, 15.919], [5.977, 4.274, 17.045], [2.481, 3.036, 17.106], [6.853, 1.797, 17.044], [5.12, 6.762, 17.106], [1.626, 5.486, 17.126], [4.27, 9.234, 17.08], [0.767, 7.939, 17.073], [3.377, 0.583, 17.105], [7.727, 10.426, 17.093], [3.804, 4.9, 18.338], [0.309, 3.635, 18.324], [4.66, 2.457, 18.318], [2.964, 7.345, 18.34], [7.282, 6.121, 18.338], [2.061, 9.805, 18.325], [6.443, 8.578, 18.334], [1.171, 1.182, 18.31], [5.569, -0.044, 18.306], [5.984, 4.28, 19.51], [2.483, 3.034, 19.605], [6.818, 1.808, 19.52], [5.14, 6.738, 19.607], [1.621, 5.491, 19.564], [4.272, 9.186, 19.54], [0.785, 7.955, 19.542], [3.387, 0.562, 19.516], [7.727, 10.422, 19.618], [3.798, 4.892, 20.771], [0.279, 3.631, 20.785], [4.665, 2.44, 20.749], [2.982, 7.34, 20.78], [7.302, 6.126, 20.793], [2.097, 9.828, 20.729], [6.474, 8.565, 20.805], [1.134, 1.209, 20.729], [5.541, -0.073, 20.756]]}, "structure_relaxed_in_r2scan": {"lattice_angstrom": [[7.841, 0.0, 0.0], [0.0, 11.089, 0.0], [-2.565, 0.926, 39.156]], "species": ["V", "V", "V", "V", "V", "V", "V", "V", "V", "Ni", "Ni", "Ni", "Ni", "Ni", "Ni", "Ni", "Ni", "Ni", "Si", "Ni", "Si", "Si", "Ni", "Si", "Si", "Ni", "Ni", "Ni", "Ni", "Ge", "Ni", "Ge", "Ge", "Ni", "Ge", "Ni", "Si", "Ge", "Ge", "Si", "Ge", "Ge", "Si", "Si", "Ge", "Si", "Si", "Ge", "Si", "Ge", "Si", "Ge", "Si", "Ge", "Si", "Si", "Ge", "Ge", "Si", "Ge", "Si", "Si", "Si", "Si", "Ge", "Ge", "Ge", "Ge", "Si", "Si", "Si", "Si", "Ge", "Ge", "Ge", "Ge", "Si", "Si", "Si", "Si", "Ge", "Ge", "Ge", "Ge", "Si", "Si", "Si", "Si", "Ge", "Ge", "Ge", "Ge", "Si", "Si", "Si", "Si", "Ge", "Ge", "Ge", "Ge", "Si", "Si", "Si", "Si", "Ge", "Ge", "Ge", "Ge", "Si", "Si", "Si", "Si", "Ge", "Ge", "Ge", "Ge", "Si", "Si", "Ge", "Si", "Si", "Ge", "Ge", "Ge", "Ge", "Si", "Si", "Ge", "Si", "Ge", "Si", "Ni", "Ge", "Ni", "Ge", "Ge", "Ni", "Ni", "Ge", "Ni", "Ni", "Ni", "Si", "Ni", "Ni", "Si", "Ni", "Ge", "Ni", "Si", "Ni", "Ni", "Ni", "Si", "Ni", "Ni", "Si", "V", "V", "V", "V", "V", "V", "V", "V", "V", "Ni", "Ni", "Ni", "Ni", "Ni", "Ni", "Ni", "Ni", "Ni", "Ni", "Ni", "Ni", "Ni", "Ni", "Ni", "Ni", "Ni", "Ni", "V", "V", "V", "V", "V", "V", "V", "V", "V", "Ni", "Ni", "Ni", "Ni", "Ni", "Ni", "Ni", "Ni", "Ni", "Ni", "Ni", "Ni", "Ni", "Ni", "Ni", "Ni", "Ni", "Ni"], "cartesian_positions_angstrom": [[5.814, 10.937, -17.356], [0.674, 3.389, -17.323], [3.417, 7.079, -17.299], [1.542, 0.736, -17.261], [4.198, 4.538, -17.254], [6.91, 8.129, -17.256], [7.692, 5.74, -17.063], [5.029, 2.236, -17.097], [2.505, 9.485, -17.028], [5.037, 8.984, -16.021], [3.846, 0.427, -15.961], [7.542, 10.159, -15.961], [1.387, 7.318, -15.866], [7.391, 1.568, -15.887], [6.356, 3.937, -15.852], [2.212, 5.006, -15.84], [5.412, 6.374, -15.818], [2.537, 2.54, -15.755], [3.461, 7.764, -14.94], [1.5, 0.374, -14.912], [4.218, 3.82, -14.884], [0.528, 3.387, -14.885], [7.164, 8.017, -14.862], [1.296, 9.227, -14.677], [5.632, 10.692, -14.69], [7.822, 5.568, -14.507], [5.375, 1.89, -14.293], [3.302, 10.049, -14.122], [3.869, 5.797, -13.811], [3.196, 1.3, -13.616], [5.115, 8.629, -13.625], [7.518, 0.622, -13.426], [1.694, 6.655, -13.414], [1.925, 4.251, -13.384], [6.078, 6.546, -13.341], [5.852, 4.247, -13.295], [6.223, 2.354, -12.159], [0.08, 4.158, -11.946], [3.996, 4.391, -11.837], [2.346, 2.658, -11.823], [3.775, 9.586, -11.846], [7.77, 9.807, -11.686], [1.789, 8.291, -11.637], [5.905, 8.352, -11.554], [5.876, 1.411, -9.931], [3.942, 11.054, -9.919], [7.847, 5.45, -9.844], [2.003, 1.404, -9.805], [3.892, 5.609, -9.786], [1.877, 6.916, -9.706], [0.012, 0.06, -9.74], [5.91, 6.872, -9.71], [5.856, 2.763, -7.912], [3.935, 9.702, -7.898], [1.984, 2.776, -7.84], [1.957, 8.332, -7.798], [7.835, 4.109, -7.863], [3.922, 4.18, -7.855], [5.909, 8.33, -7.814], [0.016, 9.734, -7.805], [-0.002, 0.023, -5.862], [0.0, 5.53, -5.903], [3.927, -0.014, -5.906], [3.928, 5.547, -5.883], [5.889, 6.931, -5.871], [5.869, 1.396, -5.912], [1.963, 6.925, -5.865], [1.974, 1.384, -5.882], [1.96, 2.772, -3.921], [1.96, 8.317, -3.921], [5.881, 2.772, -3.921], [5.881, 8.317, -3.921], [0.0, 9.703, -3.921], [0.0, 4.158, -3.921], [3.921, 9.703, -3.921], [3.921, 4.158, -3.921], [3.921, 5.545, -1.96], [3.921, 0.0, -1.96], [0.0, 5.545, -1.96], [0.0, 0.0, -1.96], [1.96, 1.386, -1.96], [1.96, 6.931, -1.96], [5.881, 1.386, -1.96], [5.881, 6.931, -1.96], [5.881, 8.317, 0.0], [5.881, 2.772, 0.0], [1.96, 8.317, 0.0], [1.96, 2.772, 0.0], [3.921, 4.158, 0.0], [3.921, 9.703, 0.0], [0.0, 4.158, 0.0], [0.0, 9.703, 0.0], [0.0, 0.0, 1.96], [0.0, 5.545, 1.96], [3.921, 0.0, 1.96], [3.921, 5.545, 1.96], [5.881, 6.931, 1.96], [5.881, 1.386, 1.96], [1.96, 6.931, 1.96], [1.96, 1.386, 1.96], [1.96, 2.772, 3.921], [1.96, 8.317, 3.921], [5.881, 2.772, 3.921], [5.881, 8.317, 3.921], [0.0, 9.703, 3.921], [0.0, 4.158, 3.921], [3.921, 9.703, 3.921], [3.921, 4.158, 3.921], [3.916, 5.506, 5.941], [3.918, -0.004, 5.923], [-0.001, 5.572, 5.829], [0.003, -0.008, 5.925], [1.97, 1.4, 5.914], [1.969, 6.9, 5.812], [5.882, 1.394, 5.908], [5.854, 6.904, 5.816], [1.903, 8.24, 7.754], [5.882, 2.894, 7.8], [0.053, 4.22, 7.79], [2.052, 2.86, 7.84], [5.82, 8.246, 7.766], [3.847, 9.628, 7.853], [7.807, 9.65, 7.884], [3.965, 4.347, 8.114], [2.124, 6.722, 9.605], [5.779, 6.726, 9.582], [7.806, 5.588, 9.846], [6.115, 1.735, 9.865], [-0.004, 10.995, 9.927], [1.922, 1.77, 9.967], [3.748, 10.445, 10.116], [4.045, 5.552, 10.247], [6.321, 8.622, 10.912], [5.781, 10.837, 10.947], [0.138, 3.454, 11.025], [2.442, 8.573, 11.223], [1.805, 10.964, 11.273], [3.965, 1.322, 11.229], [4.442, 3.605, 11.352], [0.54, 7.02, 11.783], [6.191, 5.183, 11.848], [2.275, 3.046, 12.017], [4.686, 6.922, 12.113], [6.26, 2.45, 12.13], [4.401, 9.273, 12.237], [1.806, 5.253, 12.411], [7.509, 0.439, 12.435], [0.367, 9.348, 12.47], [3.861, 4.977, 13.264], [5.343, 0.18, 13.258], [2.856, 7.39, 13.371], [6.392, 8.124, 13.32], [0.281, 3.692, 13.414], [1.398, 1.342, 13.444], [2.35, 9.952, 13.507], [4.338, 2.402, 13.515], [7.369, 5.977, 13.627], [5.911, 4.105, 14.598], [6.828, 1.818, 14.629], [4.326, 9.113, 14.706], [0.771, 8.033, 14.694], [5.067, 6.622, 14.727], [7.736, 10.494, 14.716], [2.444, 3.214, 14.737], [1.693, 5.605, 14.812], [3.381, 0.583, 14.785], [0.279, 3.654, 15.887], [4.659, 2.425, 15.933], [1.202, 1.22, 15.868], [7.262, 6.102, 15.93], [3.819, 4.882, 15.898], [6.456, 8.556, 15.842], [2.971, 7.398, 15.905], [5.555, -0.069, 15.809], [2.08, 9.807, 15.921], [5.97, 4.265, 17.044], [2.477, 3.032, 17.111], [6.848, 1.796, 17.043], [5.123, 6.759, 17.108], [1.632, 5.478, 17.124], [4.285, 9.227, 17.08], [0.772, 7.931, 17.057], [3.377, 0.572, 17.093], [7.723, 10.416, 17.09], [3.808, 4.905, 18.339], [0.305, 3.634, 18.334], [4.657, 2.453, 18.322], [2.964, 7.34, 18.341], [7.289, 6.112, 18.342], [2.069, 9.799, 18.323], [6.452, 8.565, 18.332], [1.176, 1.176, 18.32], [5.568, -0.043, 18.304], [5.984, 4.284, 19.529], [2.483, 3.042, 19.62], [6.815, 1.815, 19.531], [5.144, 6.738, 19.625], [1.619, 5.495, 19.575], [4.272, 9.186, 19.543], [0.789, 7.951, 19.532], [3.385, 0.566, 19.521], [7.72, 10.416, 19.628], [3.804, 4.897, 20.779], [0.271, 3.639, 20.803], [4.681, 2.436, 20.755], [2.978, 7.333, 20.792], [7.309, 6.133, 20.806], [2.111, 9.828, 20.729], [6.471, 8.557, 20.804], [1.137, 1.215, 20.735], [5.53, -0.072, 20.748]]}}, {"contact_face": "(101)", "contact_strains_percent": [4.6, -1.2], "area_angstrom2": 43.5, "formula": "Ge24Ni36Si27V15", "electron_barrier_eV": 0.61, "hole_barrier_eV": 0.42, "interface_energy_J_per_m2": 0.4, "rough_electron_barriers_at_the_semiconductors_upper_and_lower_faces_from_the_field_in_its_middle_eV": [0.56, 0.67], "k_mesh": [4, 4, 1], "largest_force_eV_per_angstrom": 0.098, "relaxation_settled": true, "thickest_mixed_layer_angstrom": 1.5, "contact_atoms": 51, "contact_atoms_over_3.6_angstrom_from_the_semiconductors": 25, "structure_from_the_learned_potential": {"lattice_angstrom": [[3.921, 5.545, 0.0], [-3.921, 5.545, 0.0], [-1.031, 0.934, 36.958]], "species": ["Ni", "Ni", "Ni", "Ni", "Ni", "Ni", "V", "V", "V", "Ni", "Ni", "Ni", "Ni", "Ni", "Ni", "Si", "Si", "Si", "Si", "Si", "Ge", "Ni", "Si", "Ge", "Ge", "Si", "Ge", "Si", "Si", "Ge", "Ge", "Si", "Si", "Ge", "Ge", "Si", "Si", "Ge", "Ge", "Si", "Si", "Ge", "Ge", "Si", "Si", "Ge", "Ge", "Si", "Si", "Ge", "Ge", "Si", "Si", "Ge", "Ge", "Si", "Si", "Ge", "Ge", "Ge", "Ge", "Si", "Si", "Ge", "Ni", "Ni", "Ni", "Ge", "Si", "Si", "Ni", "Ni", "V", "V", "V", "Ni", "Ni", "Ni", "Ni", "Ni", "Ni", "V", "V", "V", "Ni", "Ni", "Ni", "Ni", "Ni", "Ni", "V", "V", "V", "Ni", "Ni", "Ni", "Ni", "Ni", "Ni", "V", "V", "V"], "cartesian_positions_angstrom": [[-0.685, 2.151, -15.11], [-0.68, 9.532, -15.139], [-0.7, 5.825, -15.077], [1.669, 5.841, -14.322], [-2.256, 3.989, -14.289], [-2.26, 7.68, -14.297], [-3.806, 5.832, -13.721], [0.099, 7.687, -13.715], [0.094, 3.988, -13.617], [2.393, 7.721, -12.734], [-1.482, 9.531, -12.776], [-1.554, 5.808, -12.664], [0.858, 5.875, -11.948], [-3.133, 7.632, -11.832], [0.747, 9.456, -11.722], [3.1, 5.883, -11.5], [-0.846, 7.653, -11.465], [-0.955, 3.988, -11.353], [1.37, 4.016, -10.772], [-2.837, 5.687, -10.149], [1.36, 7.556, -10.198], [-0.535, 5.845, -9.918], [-1.972, 9.371, -8.595], [-1.718, 7.078, -8.336], [0.189, 10.135, -8.016], [1.89, 8.402, -7.934], [-0.22, 4.473, -7.936], [-3.937, 5.594, -5.854], [-0.008, 5.551, -5.822], [-1.95, 6.873, -5.829], [1.93, 6.981, -5.937], [-1.96, 8.317, -3.921], [-1.96, 2.772, -3.921], [0.0, 9.703, -3.921], [0.0, 4.158, -3.921], [0.0, 0.0, -1.96], [0.0, 5.545, -1.96], [-1.96, 6.931, -1.96], [1.96, 6.931, -1.96], [-1.96, 8.317, 0.0], [-1.96, 2.772, 0.0], [0.0, 9.703, 0.0], [0.0, 4.158, 0.0], [-3.921, 5.545, 1.96], [0.0, 5.545, 1.96], [-1.96, 6.931, 1.96], [1.96, 6.931, 1.96], [1.96, 2.772, 3.921], [-1.96, 2.772, 3.921], [0.0, 9.703, 3.921], [0.0, 4.158, 3.921], [-3.922, 5.525, 5.889], [-0.007, 5.532, 5.936], [-1.972, 6.926, 5.879], [1.967, 6.914, 5.855], [-1.937, 2.784, 7.773], [1.939, 2.778, 7.833], [-0.003, 9.649, 7.834], [-0.006, 4.197, 7.972], [1.992, 6.842, 9.637], [-2.03, 6.883, 9.691], [0.006, 10.968, 9.829], [0.059, 5.486, 10.097], [-1.46, 2.728, 11.588], [2.601, 5.093, 11.72], [-1.182, 6.612, 11.786], [0.068, 4.458, 12.173], [-2.874, 4.99, 12.368], [1.705, 2.972, 12.394], [0.962, 6.507, 12.764], [0.022, 8.555, 13.124], [-0.067, 1.39, 13.162], [2.358, 4.905, 14.128], [-1.521, 6.678, 14.129], [-1.603, 3.07, 14.141], [0.786, 3.104, 14.675], [-3.17, 4.921, 14.789], [0.752, 6.762, 14.956], [-0.801, 8.604, 15.561], [-0.788, 4.897, 15.567], [-0.786, 1.235, 15.56], [-2.411, 6.779, 16.393], [1.514, 4.905, 16.433], [1.51, 8.635, 16.435], [-0.1, 6.768, 17.208], [-0.076, 10.467, 17.136], [-0.068, 3.073, 17.119], [2.296, 6.773, 17.93], [-1.628, 4.926, 17.943], [-1.625, 8.616, 17.944], [0.706, 1.226, 18.694], [0.701, 4.918, 18.726], [0.7, 8.618, 18.724], [-0.904, 6.766, 19.526], [3.031, 4.924, 19.473], [-0.89, 3.078, 19.48], [1.482, 6.771, 20.284], [-2.446, 4.925, 20.293], [1.478, 3.072, 20.296], [-0.1, 1.228, 21.009], [-0.112, 4.918, 21.053], [-0.102, 8.619, 21.023]]}, "structure_relaxed_in_r2scan": {"lattice_angstrom": [[3.921, 5.545, 0.0], [-3.921, 5.545, 0.0], [-0.983, 0.893, 36.889]], "species": ["Ni", "Ni", "Ni", "Ni", "Ni", "Ni", "V", "V", "V", "Ni", "Ni", "Ni", "Ni", "Ni", "Ni", "Si", "Si", "Si", "Si", "Si", "Ge", "Ni", "Si", "Ge", "Ge", "Si", "Ge", "Si", "Si", "Ge", "Ge", "Si", "Si", "Ge", "Ge", "Si", "Si", "Ge", "Ge", "Si", "Si", "Ge", "Ge", "Si", "Si", "Ge", "Ge", "Si", "Si", "Ge", "Ge", "Si", "Si", "Ge", "Ge", "Si", "Si", "Ge", "Ge", "Ge", "Ge", "Si", "Si", "Ge", "Ni", "Ni", "Ni", "Ge", "Si", "Si", "Ni", "Ni", "V", "V", "V", "Ni", "Ni", "Ni", "Ni", "Ni", "Ni", "V", "V", "V", "Ni", "Ni", "Ni", "Ni", "Ni", "Ni", "V", "V", "V", "Ni", "Ni", "Ni", "Ni", "Ni", "Ni", "V", "V", "V"], "cartesian_positions_angstrom": [[-0.668, 2.194, -15.082], [-0.669, 9.578, -15.102], [-0.693, 5.886, -15.038], [1.695, 5.89, -14.294], [-2.243, 4.044, -14.229], [-2.24, 7.729, -14.244], [-3.79, 5.865, -13.688], [0.124, 7.731, -13.683], [0.112, 4.057, -13.608], [2.412, 7.766, -12.725], [-1.467, 9.599, -12.73], [-1.536, 5.869, -12.634], [0.912, 5.973, -11.91], [-3.137, 7.725, -11.778], [0.748, 9.476, -11.585], [3.142, 5.948, -11.447], [-0.879, 7.695, -11.451], [-0.963, 4.008, -11.376], [1.338, 4.119, -10.748], [-2.97, 5.642, -9.893], [1.179, 7.542, -10.084], [-0.595, 5.785, -9.934], [-1.984, 9.356, -8.603], [-1.686, 7.1, -8.367], [0.141, 10.039, -7.897], [1.877, 8.35, -7.881], [-0.238, 4.427, -7.942], [-3.925, 5.6, -5.819], [-0.029, 5.526, -5.832], [-1.943, 6.888, -5.853], [1.924, 6.936, -5.906], [-1.96, 8.317, -3.921], [-1.96, 2.772, -3.921], [0.0, 9.703, -3.921], [0.0, 4.158, -3.921], [0.0, 0.0, -1.96], [0.0, 5.545, -1.96], [-1.96, 6.931, -1.96], [1.96, 6.931, -1.96], [-1.96, 8.317, 0.0], [-1.96, 2.772, 0.0], [0.0, 9.703, 0.0], [0.0, 4.158, 0.0], [-3.921, 5.545, 1.96], [0.0, 5.545, 1.96], [-1.96, 6.931, 1.96], [1.96, 6.931, 1.96], [1.96, 2.772, 3.921], [-1.96, 2.772, 3.921], [0.0, 9.703, 3.921], [0.0, 4.158, 3.921], [-3.932, 5.524, 5.884], [-0.028, 5.532, 5.924], [-1.986, 6.928, 5.878], [1.949, 6.902, 5.841], [-1.972, 2.763, 7.75], [1.926, 2.786, 7.818], [-0.022, 9.656, 7.822], [-0.046, 4.173, 7.939], [1.883, 6.838, 9.618], [-2.052, 6.891, 9.692], [-0.037, 11.015, 9.789], [-0.009, 5.434, 10.068], [-1.655, 2.693, 11.588], [2.475, 5.25, 11.648], [-1.276, 6.532, 11.812], [0.059, 4.316, 12.102], [-3.056, 5.035, 12.394], [1.824, 3.016, 12.383], [0.816, 6.397, 12.812], [0.106, 8.498, 13.108], [0.019, 1.622, 12.988], [2.388, 4.949, 14.11], [-1.527, 6.68, 14.165], [-1.584, 3.099, 14.142], [0.806, 3.145, 14.681], [-3.176, 4.936, 14.814], [0.764, 6.765, 14.975], [-0.784, 8.617, 15.572], [-0.776, 4.916, 15.593], [-0.74, 1.263, 15.517], [-2.392, 6.807, 16.39], [1.562, 4.92, 16.384], [1.54, 8.648, 16.4], [-0.075, 6.776, 17.21], [-0.051, 10.48, 17.151], [-0.039, 3.094, 17.114], [2.35, 6.79, 17.908], [-1.589, 4.94, 17.955], [-1.579, 8.628, 17.948], [0.76, 1.24, 18.692], [0.754, 4.931, 18.707], [0.753, 8.629, 18.721], [-0.853, 6.777, 19.516], [3.083, 4.936, 19.456], [-0.841, 3.092, 19.458], [1.554, 6.777, 20.234], [-2.378, 4.939, 20.269], [1.546, 3.084, 20.262], [-0.048, 1.247, 20.997], [-0.06, 4.924, 21.051], [-0.044, 8.643, 21.015]]}}, {"contact_face": "(011)", "contact_strains_percent": [-1.5, -5.8], "area_angstrom2": 87.0, "formula": "Ge51Ni81Si52V35", "electron_barrier_eV": 0.74, "hole_barrier_eV": 0.3, "interface_energy_J_per_m2": 0.14, "rough_electron_barriers_at_the_semiconductors_upper_and_lower_faces_from_the_field_in_its_middle_eV": [0.88, 0.59], "k_mesh": [4, 2, 1], "largest_force_eV_per_angstrom": 0.115, "relaxation_settled": true, "thickest_mixed_layer_angstrom": 3.5, "contact_atoms": 116, "contact_atoms_over_3.6_angstrom_from_the_semiconductors": 60, "structure_from_the_learned_potential": {"lattice_angstrom": [[-7.841, 0.0, 0.0], [-3.921, -11.089, 0.0], [-0.572, 0.211, 38.544]], "species": ["Ni", "Ni", "Ni", "Ni", "Ni", "Ni", "Ni", "Ni", "Ni", "Ni", "Ni", "Ni", "Ni", "Ni", "Ni", "Ni", "Ni", "Ni", "V", "V", "V", "V", "V", "V", "V", "V", "Si", "Ni", "Si", "Ni", "Ni", "Si", "Ni", "Si", "Ge", "Ni", "Ni", "Ge", "Ni", "Ge", "Ni", "Ge", "Ni", "Ge", "Ge", "Ge", "Ge", "Si", "Si", "Si", "Si", "Si", "Si", "Si", "Si", "Ge", "Ge", "Ge", "Ge", "Si", "Si", "Si", "Si", "Ge", "Ge", "Ge", "Ge", "Si", "Si", "Si", "Si", "Ge", "Ge", "Ge", "Ge", "Si", "Si", "Si", "Si", "Ge", "Ge", "Ge", "Ge", "Si", "Si", "Si", "Si", "Ge", "Ge", "Ge", "Ge", "Si", "Si", "Si", "Si", "Ge", "Ge", "Ge", "Ge", "Si", "Si", "Si", "Si", "Ge", "Ge", "Ge", "Ge", "Si", "Si", "Si", "Si", "Ge", "Ge", "Ge", "Ge", "Si", "Si", "Ge", "Ge", "Si", "Ge", "Ge", "Si", "Ge", "Ge", "Ni", "Si", "Si", "Si", "Ge", "Si", "Ni", "Ni", "Ge", "Ge", "Ni", "Ge", "Ge", "Ni", "Ni", "Ni", "Ni", "Ni", "Ni", "Si", "Si", "Si", "Si", "Ni", "Ni", "Ni", "Ni", "Ni", "Ni", "Ni", "Ni", "V", "V", "V", "V", "V", "V", "V", "V", "V", "Ni", "Ni", "Ni", "Ni", "Ni", "Ni", "Ni", "Ni", "Ni", "Ni", "Ni", "Ni", "Ni", "Ni", "Ni", "Ni", "Ni", "Ni", "V", "V", "V", "V", "V", "V", "V", "V", "V", "Ni", "Ni", "Ni", "Ni", "Ni", "Ni", "Ni", "Ni", "Ni", "Ni", "Ni", "Ni", "Ni", "Ni", "Ni", "Ni", "Ni", "Ni", "V", "V", "V", "V", "V", "V", "V", "V", "V"], "cartesian_positions_angstrom": [[-8.008, -8.269, -16.263], [-8.022, -5.779, -16.276], [-8.004, -10.738, -16.229], [-8.028, -3.303, -16.232], [-4.107, -2.098, -16.222], [-8.017, -0.847, -16.192], [-4.073, -7.022, -16.17], [-4.074, -4.542, -16.153], [-4.05, -9.496, -16.135], [-5.906, -5.794, -15.155], [-5.895, -8.25, -15.112], [-1.985, -1.992, -15.117], [-9.759, -7.028, -15.091], [-5.897, -10.668, -15.06], [-5.923, -3.345, -15.087], [-5.896, -0.969, -15.08], [-1.926, -4.482, -15.045], [-9.746, -9.587, -14.994], [-3.825, -5.787, -13.99], [-3.735, -3.03, -13.981], [-3.763, -8.323, -13.953], [-7.628, 0.066, -13.923], [-7.914, -5.73, -13.912], [-7.946, -8.357, -13.889], [-4.062, -0.066, -13.862], [-8.044, -2.912, -13.828], [-5.894, -4.448, -13.104], [-5.863, -7.041, -13.054], [-5.864, -9.58, -13.005], [-1.848, -0.854, -12.989], [-5.801, -2.081, -12.877], [-2.0, -4.668, -12.751], [-9.776, -6.996, -12.692], [-9.786, -9.544, -12.62], [-3.839, -1.475, -11.692], [-1.909, -2.798, -11.678], [-4.153, -3.922, -11.637], [-7.723, -1.669, -11.563], [-4.018, -9.647, -11.553], [-4.017, -7.238, -11.578], [-7.734, -9.568, -11.528], [-7.718, -7.16, -11.55], [-5.9, -5.622, -11.082], [-6.049, -3.494, -10.195], [-5.863, -9.656, -9.928], [-9.782, -9.736, -9.916], [-1.951, -4.198, -9.869], [-3.967, -5.591, -9.832], [-3.889, -0.082, -9.774], [-7.758, -5.54, -9.753], [-7.825, -0.095, -9.782], [-9.801, -8.297, -7.95], [-1.956, -2.81, -7.876], [-5.872, -2.741, -7.89], [-5.873, -8.334, -7.905], [-3.941, -6.919, -7.833], [-7.815, -6.935, -7.823], [-3.892, -1.395, -7.781], [-7.852, -1.392, -7.767], [-7.837, -5.552, -5.874], [-3.918, -5.546, -5.877], [-3.92, 0.027, -5.866], [-0.0, 0.027, -5.86], [-9.801, -9.668, -5.932], [-5.877, -9.684, -5.902], [-5.877, -4.155, -5.916], [-1.953, -4.163, -5.884], [-5.881, -2.772, -3.921], [-1.96, -2.772, -3.921], [-5.881, -8.317, -3.921], [-9.802, -8.317, -3.921], [-7.841, -6.931, -3.921], [-3.921, -6.931, -3.921], [-3.921, -1.386, -3.921], [-7.841, -1.386, -3.921], [-3.921, 0.0, -1.96], [0.0, 0.0, -1.96], [-3.921, -5.545, -1.96], [-7.841, -5.545, -1.96], [-5.881, -4.158, -1.96], [-1.96, -4.158, -1.96], [-5.881, -9.703, -1.96], [-9.802, -9.703, -1.96], [-5.881, -8.317, 0.0], [-9.802, -8.317, 0.0], [-1.96, -2.772, 0.0], [-5.881, -2.772, 0.0], [-3.921, -1.386, 0.0], [-7.841, -1.386, 0.0], [-3.921, -6.931, 0.0], [-7.841, -6.931, 0.0], [-3.921, -5.545, 1.96], [-7.841, -5.545, 1.96], [0.0, 0.0, 1.96], [-3.921, 0.0, 1.96], [-5.881, -9.703, 1.96], [-9.802, -9.703, 1.96], [-1.96, -4.158, 1.96], [-5.881, -4.158, 1.96], [-1.96, -2.772, 3.921], [-5.881, -2.772, 3.921], [-9.802, -8.317, 3.921], [-5.881, -8.317, 3.921], [-3.921, -6.931, 3.921], [-7.841, -6.931, 3.921], [-7.841, -1.386, 3.921], [-3.921, -1.386, 3.921], [-0.005, -0.067, 5.943], [-3.925, -0.024, 5.886], [-7.835, -5.516, 5.895], [-3.939, -5.516, 5.894], [-1.968, -4.139, 5.939], [-5.885, -4.11, 5.931], [-9.804, -9.749, 5.811], [-5.88, -9.755, 5.816], [-9.776, -8.305, 7.689], [-5.9, -8.317, 7.696], [-3.928, -7.001, 7.779], [-3.947, -1.35, 7.875], [-2.011, -2.769, 7.956], [-7.812, -1.451, 7.967], [-7.822, -6.88, 7.87], [-5.834, -2.855, 8.009], [-9.812, -9.842, 9.489], [-5.851, -9.784, 9.534], [-5.515, -4.154, 9.789], [-7.815, -11.098, 9.92], [-7.564, -5.534, 9.941], [-7.851, -0.08, 9.999], [-3.024, -3.83, 9.943], [-4.047, -6.077, 9.989], [-8.46, -3.448, 10.564], [-9.728, -5.663, 10.955], [-9.735, -8.042, 11.075], [-5.822, -8.258, 11.428], [-5.842, -5.929, 11.367], [-6.262, -2.602, 11.293], [-2.251, -1.707, 11.464], [-7.904, -7.063, 12.119], [-7.904, -1.198, 11.986], [-3.827, -9.818, 12.219], [-4.117, -3.014, 12.073], [-4.154, -0.478, 12.15], [-3.787, -7.315, 12.072], [-7.94, -4.72, 12.365], [-7.871, -9.375, 12.49], [-3.89, -5.179, 12.488], [-9.902, -10.687, 13.289], [-1.856, -3.249, 13.293], [-9.757, -8.314, 13.447], [-5.877, -4.319, 13.395], [-9.74, -5.785, 13.483], [-1.939, -0.595, 13.5], [-5.849, -9.263, 13.566], [-5.893, -1.836, 13.463], [-5.796, -6.796, 13.572], [-7.701, -3.101, 14.564], [-3.77, -1.873, 14.503], [-3.771, -9.287, 14.663], [-7.673, -8.009, 14.693], [-7.709, -10.534, 14.689], [-7.769, -0.646, 14.642], [-3.742, -6.797, 14.69], [-3.728, -4.252, 14.707], [-7.643, -5.582, 14.691], [-5.607, -3.092, 15.644], [-5.629, -0.646, 15.649], [-5.616, -10.505, 15.724], [-1.713, -1.914, 15.639], [-5.572, -8.031, 15.733], [-1.651, -4.37, 15.676], [-9.516, -9.287, 15.715], [-5.556, -5.555, 15.714], [-9.495, -6.842, 15.714], [-3.468, -3.106, 16.82], [-7.406, -1.888, 16.796], [-3.482, -0.66, 16.807], [-3.431, -5.576, 16.852], [-7.362, -4.328, 16.824], [-3.441, -8.043, 16.856], [-7.353, -6.799, 16.857], [-11.306, -10.511, 16.84], [-7.371, -9.266, 16.856], [-1.366, -3.123, 17.905], [-5.299, -1.88, 17.894], [-1.37, -0.668, 17.909], [-9.182, -5.574, 17.926], [-5.272, -4.336, 17.927], [-9.184, -8.047, 17.941], [-5.254, -6.798, 17.95], [-9.2, -10.511, 17.92], [-5.261, -9.277, 17.951], [-7.099, -3.106, 19.002], [-3.186, -1.887, 18.996], [-7.102, -0.65, 19.001], [-7.081, -5.569, 19.024], [-3.175, -4.346, 19.016], [-7.071, -8.041, 19.029], [-3.162, -6.811, 19.034], [-7.083, -10.514, 19.009], [-11.002, -9.276, 19.03], [-4.953, -3.109, 20.138], [-1.04, -1.884, 20.122], [-4.953, -0.648, 20.118], [-4.944, -5.571, 20.164], [-8.875, -4.34, 20.125], [-4.93, -8.046, 20.171], [-8.865, -6.812, 20.125], [-4.935, -10.512, 20.154], [-8.857, -9.281, 20.132], [-2.856, -3.11, 21.222], [-6.776, -1.857, 21.196], [-2.843, -0.661, 21.197], [-2.852, -5.577, 21.226], [-6.76, -4.321, 21.211], [-10.677, -8.052, 21.242], [-6.75, -6.817, 21.21], [-10.678, -10.514, 21.243], [-6.738, -9.292, 21.222]]}, "structure_relaxed_in_r2scan": {"lattice_angstrom": [[-7.841, 0.0, 0.0], [-3.921, -11.089, 0.0], [-0.566, 0.23, 38.587]], "species": ["Ni", "Ni", "Ni", "Ni", "Ni", "Ni", "Ni", "Ni", "Ni", "Ni", "Ni", "Ni", "Ni", "Ni", "Ni", "Ni", "Ni", "Ni", "V", "V", "V", "V", "V", "V", "V", "V", "Si", "Ni", "Si", "Ni", "Ni", "Si", "Ni", "Si", "Ge", "Ni", "Ni", "Ge", "Ni", "Ge", "Ni", "Ge", "Ni", "Ge", "Ge", "Ge", "Ge", "Si", "Si", "Si", "Si", "Si", "Si", "Si", "Si", "Ge", "Ge", "Ge", "Ge", "Si", "Si", "Si", "Si", "Ge", "Ge", "Ge", "Ge", "Si", "Si", "Si", "Si", "Ge", "Ge", "Ge", "Ge", "Si", "Si", "Si", "Si", "Ge", "Ge", "Ge", "Ge", "Si", "Si", "Si", "Si", "Ge", "Ge", "Ge", "Ge", "Si", "Si", "Si", "Si", "Ge", "Ge", "Ge", "Ge", "Si", "Si", "Si", "Si", "Ge", "Ge", "Ge", "Ge", "Si", "Si", "Si", "Si", "Ge", "Ge", "Ge", "Ge", "Si", "Si", "Ge", "Ge", "Si", "Ge", "Ge", "Si", "Ge", "Ge", "Ni", "Si", "Si", "Si", "Ge", "Si", "Ni", "Ni", "Ge", "Ge", "Ni", "Ge", "Ge", "Ni", "Ni", "Ni", "Ni", "Ni", "Ni", "Si", "Si", "Si", "Si", "Ni", "Ni", "Ni", "Ni", "Ni", "Ni", "Ni", "Ni", "V", "V", "V", "V", "V", "V", "V", "V", "V", "Ni", "Ni", "Ni", "Ni", "Ni", "Ni", "Ni", "Ni", "Ni", "Ni", "Ni", "Ni", "Ni", "Ni", "Ni", "Ni", "Ni", "Ni", "V", "V", "V", "V", "V", "V", "V", "V", "V", "Ni", "Ni", "Ni", "Ni", "Ni", "Ni", "Ni", "Ni", "Ni", "Ni", "Ni", "Ni", "Ni", "Ni", "Ni", "Ni", "Ni", "Ni", "V", "V", "V", "V", "V", "V", "V", "V", "V"], "cartesian_positions_angstrom": [[-8.024, -8.275, -16.262], [-8.05, -5.789, -16.305], [-8.042, -10.758, -16.238], [-8.042, -3.31, -16.238], [-4.136, -2.126, -16.229], [-8.017, -0.851, -16.183], [-4.091, -7.039, -16.177], [-4.088, -4.552, -16.166], [-4.07, -9.508, -16.145], [-5.915, -5.82, -15.172], [-5.904, -8.261, -15.092], [-1.992, -2.042, -15.147], [-9.779, -7.054, -15.101], [-5.918, -10.685, -15.081], [-5.934, -3.386, -15.051], [-5.912, -1.039, -14.967], [-1.944, -4.506, -15.055], [-9.77, -9.611, -14.979], [-3.818, -5.786, -13.994], [-3.753, -3.029, -13.96], [-3.784, -8.332, -13.925], [-7.669, 0.12, -13.93], [-7.914, -5.756, -13.962], [-7.925, -8.377, -13.891], [-4.042, -0.012, -13.87], [-8.021, -2.992, -13.823], [-5.873, -4.537, -13.093], [-5.857, -7.017, -13.037], [-5.857, -9.597, -12.982], [-1.893, -0.892, -13.064], [-5.834, -2.245, -12.691], [-1.976, -4.669, -12.739], [-9.77, -6.998, -12.719], [-9.779, -9.481, -12.581], [-3.831, -1.458, -11.695], [-1.902, -2.783, -11.685], [-4.098, -3.962, -11.633], [-7.808, -1.471, -11.664], [-3.991, -9.664, -11.53], [-3.993, -7.253, -11.557], [-7.722, -9.568, -11.506], [-7.73, -7.165, -11.547], [-5.874, -5.645, -11.051], [-5.976, -3.511, -10.215], [-5.859, -9.665, -9.912], [-9.783, -9.755, -9.89], [-1.931, -4.19, -9.865], [-3.94, -5.593, -9.821], [-3.882, -0.092, -9.765], [-7.748, -5.519, -9.774], [-7.84, -0.098, -9.738], [-9.79, -8.283, -7.948], [-1.962, -2.816, -7.862], [-5.864, -2.732, -7.904], [-5.872, -8.326, -7.899], [-3.936, -6.91, -7.824], [-7.805, -6.91, -7.834], [-3.887, -1.388, -7.767], [-7.857, -1.407, -7.752], [-7.837, -5.551, -5.873], [-3.918, -5.543, -5.87], [-3.916, 0.034, -5.856], [0.005, 0.032, -5.854], [-9.797, -9.663, -5.932], [-5.874, -9.681, -5.899], [-5.879, -4.16, -5.922], [-1.955, -4.168, -5.875], [-5.881, -2.772, -3.921], [-1.96, -2.772, -3.921], [-5.881, -8.317, -3.921], [-9.802, -8.317, -3.921], [-7.841, -6.931, -3.921], [-3.921, -6.931, -3.921], [-3.921, -1.386, -3.921], [-7.841, -1.386, -3.921], [-3.921, 0.0, -1.96], [0.0, 0.0, -1.96], [-3.921, -5.545, -1.96], [-7.841, -5.545, -1.96], [-5.881, -4.158, -1.96], [-1.96, -4.158, -1.96], [-5.881, -9.703, -1.96], [-9.802, -9.703, -1.96], [-5.881, -8.317, 0.0], [-9.802, -8.317, 0.0], [-1.96, -2.772, 0.0], [-5.881, -2.772, 0.0], [-3.921, -1.386, 0.0], [-7.841, -1.386, 0.0], [-3.921, -6.931, 0.0], [-7.841, -6.931, 0.0], [-3.921, -5.545, 1.96], [-7.841, -5.545, 1.96], [0.0, 0.0, 1.96], [-3.921, 0.0, 1.96], [-5.881, -9.703, 1.96], [-9.802, -9.703, 1.96], [-1.96, -4.158, 1.96], [-5.881, -4.158, 1.96], [-1.96, -2.772, 3.921], [-5.881, -2.772, 3.921], [-9.802, -8.317, 3.921], [-5.881, -8.317, 3.921], [-3.921, -6.931, 3.921], [-7.841, -6.931, 3.921], [-7.841, -1.386, 3.921], [-3.921, -1.386, 3.921], [-0.014, -0.058, 5.935], [-3.935, -0.009, 5.878], [-7.84, -5.521, 5.891], [-3.946, -5.517, 5.882], [-1.975, -4.15, 5.921], [-5.89, -4.115, 5.923], [-9.815, -9.747, 5.803], [-5.89, -9.754, 5.808], [-9.798, -8.312, 7.683], [-5.907, -8.316, 7.689], [-3.936, -7.001, 7.762], [-3.973, -1.338, 7.871], [-2.046, -2.757, 7.908], [-7.827, -1.455, 7.952], [-7.839, -6.886, 7.869], [-5.85, -2.854, 7.995], [-9.847, -9.846, 9.485], [-5.872, -9.785, 9.527], [-5.506, -4.146, 9.782], [-7.841, -11.071, 9.924], [-7.538, -5.534, 9.908], [-7.884, -0.098, 9.985], [-3.017, -3.824, 9.941], [-4.043, -6.064, 9.963], [-8.462, -3.477, 10.589], [-9.734, -5.69, 10.963], [-9.717, -8.05, 11.066], [-5.805, -8.245, 11.412], [-5.838, -5.934, 11.357], [-6.252, -2.633, 11.311], [-2.259, -1.734, 11.504], [-7.896, -7.062, 12.145], [-7.915, -1.23, 11.968], [-3.778, -9.831, 12.143], [-4.098, -3.031, 12.086], [-4.129, -0.469, 12.157], [-3.766, -7.325, 12.077], [-7.935, -4.739, 12.343], [-7.852, -9.38, 12.473], [-3.868, -5.185, 12.45], [-9.898, -10.698, 13.261], [-1.818, -3.264, 13.294], [-9.728, -8.316, 13.437], [-5.855, -4.336, 13.377], [-9.72, -5.764, 13.499], [-1.916, -0.576, 13.5], [-5.811, -9.271, 13.535], [-5.879, -1.842, 13.457], [-5.758, -6.82, 13.562], [-7.68, -3.106, 14.544], [-3.744, -1.869, 14.476], [-3.75, -9.274, 14.629], [-7.652, -8.019, 14.684], [-7.699, -10.506, 14.703], [-7.762, -0.638, 14.633], [-3.738, -6.779, 14.699], [-3.714, -4.251, 14.697], [-7.631, -5.6, 14.669], [-5.601, -3.085, 15.627], [-5.624, -0.64, 15.622], [-5.617, -10.503, 15.707], [-1.706, -1.938, 15.618], [-5.571, -8.025, 15.733], [-1.647, -4.387, 15.67], [-9.512, -9.286, 15.705], [-5.562, -5.54, 15.703], [-9.489, -6.853, 15.71], [-3.459, -3.11, 16.83], [-7.395, -1.884, 16.8], [-3.471, -0.672, 16.814], [-3.422, -5.583, 16.866], [-7.36, -4.32, 16.833], [-3.432, -8.046, 16.871], [-7.348, -6.794, 16.869], [-11.293, -10.509, 16.846], [-7.357, -9.264, 16.876], [-1.375, -3.111, 17.918], [-5.301, -1.884, 17.907], [-1.364, -0.66, 17.91], [-9.183, -5.569, 17.946], [-5.28, -4.339, 17.93], [-9.179, -8.043, 17.956], [-5.254, -6.8, 17.955], [-9.195, -10.517, 17.926], [-5.252, -9.272, 17.968], [-7.11, -3.1, 19.011], [-3.194, -1.873, 19.006], [-7.108, -0.649, 19.012], [-7.088, -5.563, 19.036], [-3.187, -4.338, 19.02], [-7.074, -8.039, 19.042], [-3.173, -6.811, 19.04], [-7.084, -10.513, 19.016], [-11.001, -9.281, 19.042], [-4.95, -3.109, 20.164], [-1.036, -1.879, 20.162], [-4.945, -0.649, 20.156], [-4.944, -5.568, 20.196], [-8.869, -4.338, 20.155], [-4.923, -8.046, 20.207], [-8.861, -6.815, 20.157], [-4.925, -10.511, 20.19], [-8.85, -9.288, 20.17], [-2.857, -3.117, 21.235], [-6.773, -1.85, 21.24], [-2.842, -0.653, 21.241], [-2.862, -5.59, 21.254], [-6.763, -4.306, 21.244], [-10.679, -8.052, 21.277], [-6.759, -6.821, 21.237], [-10.68, -10.515, 21.287], [-6.75, -9.298, 21.251]]}}, {"contact_face": "(001)", "contact_strains_percent": [-3.9, -4.0], "area_angstrom2": 65.2, "formula": "Ge41Ni62Si42V24", "electron_barrier_eV": 0.83, "hole_barrier_eV": 0.2, "interface_energy_J_per_m2": 0.11, "depth_of_the_deepest_atom_whose_bonding_differs_from_the_bulks_angstrom": 5.8, "k_mesh": [4, 4, 1], "largest_force_eV_per_angstrom": 0.095, "relaxation_settled": true, "thickest_mixed_layer_angstrom": 3.8, "contact_atoms": 86, "contact_atoms_over_3.6_angstrom_from_the_semiconductors": 39, "structure_from_the_learned_potential": {"lattice_angstrom": [[3.921, 5.545, 0.0], [-7.841, 5.545, 0.0], [-2.342, 0.713, 39.065]], "species": ["V", "V", "V", "V", "V", "V", "V", "V", "Ni", "Ni", "Ni", "Ni", "Ge", "Ni", "Ni", "Ni", "Si", "Si", "Si", "Ge", "Si", "Ni", "Ni", "Ni", "Ge", "Si", "Ni", "Ni", "Ge", "Ni", "Ge", "Si", "Si", "Ge", "Ge", "Si", "Ge", "Si", "Si", "Si", "Ge", "Ge", "Ge", "Si", "Si", "Si", "Ge", "Ge", "Ge", "Si", "Si", "Si", "Ge", "Ge", "Ge", "Si", "Si", "Si", "Ge", "Ge", "Ge", "Si", "Si", "Si", "Ge", "Ge", "Ge", "Si", "Si", "Si", "Ge", "Ge", "Ge", "Si", "Si", "Si", "Ge", "Ge", "Ge", "Ge", "Ge", "Si", "Si", "Ge", "Si", "Si", "Ge", "Si", "Ge", "Si", "Ge", "Ni", "Si", "Ge", "Ni", "Ge", "Ni", "Ni", "Si", "Ge", "Ge", "Ni", "Si", "Ni", "Ni", "Ni", "Ni", "Si", "Si", "Si", "Ge", "Ge", "Si", "Ni", "Ni", "Ni", "Ni", "Ni", "Ni", "Ni", "Ni", "V", "V", "V", "V", "V", "V", "V", "V", "Ni", "Ni", "Ni", "Ni", "Ni", "Ni", "Ni", "Ni", "Ni", "Ni", "Ni", "Ni", "Ni", "Ni", "Ni", "Ni", "V", "V", "V", "V", "V", "V", "V", "V", "Ni", "Ni", "Ni", "Ni", "Ni", "Ni", "Ni", "Ni", "Ni", "Ni", "Ni", "Ni", "Ni", "Ni", "Ni", "Ni"], "cartesian_positions_angstrom": [[-1.646, 8.48, -13.972], [-3.744, 9.991, -13.984], [0.309, 2.875, -13.934], [0.504, 7.013, -13.852], [-5.55, 7.09, -13.819], [-1.747, 4.34, -13.844], [2.338, 5.752, -13.577], [-3.625, 5.759, -13.517], [-5.795, 4.827, -12.433], [-3.445, 8.127, -12.397], [-1.435, 6.587, -12.402], [-3.79, 3.437, -12.379], [0.148, 4.699, -12.214], [-1.456, 2.611, -12.096], [0.522, 1.2, -12.021], [2.001, 3.332, -11.972], [-4.1, 10.23, -11.548], [-4.952, 6.752, -11.353], [-2.283, 4.696, -11.19], [0.607, 7.064, -11.159], [-1.712, 8.563, -10.976], [-0.541, 3.776, -9.92], [-2.725, 6.742, -10.26], [-4.422, 4.756, -10.221], [-0.887, 1.421, -10.009], [1.672, 4.302, -9.872], [-4.243, 8.739, -9.811], [-6.435, 7.46, -9.683], [-6.648, 5.073, -9.342], [0.966, 6.246, -9.042], [-4.252, 6.479, -8.617], [-1.146, 7.116, -8.587], [-1.849, 2.793, -8.065], [-4.033, 3.768, -8.032], [0.184, 4.336, -7.686], [-5.735, 8.327, -7.677], [-3.484, 9.263, -7.339], [-3.972, 5.413, -6.039], [-7.871, 5.548, -5.862], [-0.032, 5.704, -5.773], [-2.084, 6.989, -6.092], [-5.887, 6.85, -5.776], [1.998, 7.018, -5.957], [-1.96, 8.317, -3.921], [-5.881, 8.317, -3.921], [-1.96, 2.772, -3.921], [-3.921, 4.158, -3.921], [-3.921, 9.703, -3.921], [0.0, 4.158, -3.921], [-3.921, 5.545, -1.96], [0.0, 0.0, -1.96], [0.0, 5.545, -1.96], [-1.96, 6.931, -1.96], [-5.881, 6.931, -1.96], [1.96, 6.931, -1.96], [-1.96, 8.317, 0.0], [-5.881, 8.317, 0.0], [-1.96, 2.772, 0.0], [-3.921, 4.158, 0.0], [-3.921, 9.703, 0.0], [0.0, 4.158, 0.0], [-3.921, 5.545, 1.96], [-7.841, 5.545, 1.96], [0.0, 5.545, 1.96], [-1.96, 6.931, 1.96], [-5.881, 6.931, 1.96], [1.96, 6.931, 1.96], [-1.96, 8.317, 3.921], [1.96, 2.772, 3.921], [-1.96, 2.772, 3.921], [-3.921, 4.158, 3.921], [-3.921, 9.703, 3.921], [0.0, 4.158, 3.921], [-3.934, 5.534, 5.904], [-7.829, 5.551, 5.869], [-0.012, 5.538, 5.879], [-1.968, 6.925, 5.909], [-5.875, 6.95, 5.912], [1.953, 6.918, 5.861], [-3.9, 9.704, 7.813], [-0.023, 4.131, 7.819], [-1.987, 2.762, 7.808], [-5.873, 8.348, 7.89], [-3.931, 4.184, 7.898], [-1.952, 8.299, 7.904], [-7.745, 5.573, 9.732], [1.926, 6.852, 9.709], [-0.081, 5.487, 9.786], [-5.887, 7.087, 9.934], [-3.948, 5.508, 9.944], [-1.924, 7.117, 10.029], [-2.012, 5.128, 11.351], [-2.445, 2.883, 11.459], [-2.912, 9.739, 11.509], [-4.397, 4.005, 11.552], [0.668, 4.322, 11.768], [1.261, 2.129, 12.22], [-1.87, 7.674, 12.342], [-5.202, 5.862, 12.519], [2.375, 6.336, 12.911], [-4.362, 8.268, 12.9], [-1.03, 3.42, 13.155], [-1.084, 5.744, 13.382], [0.487, 7.769, 13.432], [-7.22, 5.559, 13.608], [-3.355, 6.221, 13.853], [-4.832, 4.21, 14.055], [0.438, 2.204, 14.419], [-1.986, 7.89, 14.667], [-2.646, 4.102, 14.83], [-4.518, 9.596, 15.071], [0.663, 6.083, 15.128], [-5.412, 6.085, 15.191], [-1.652, 2.09, 15.468], [-0.244, 4.065, 15.649], [-1.787, 5.978, 15.931], [0.173, 0.518, 16.051], [-0.173, 8.229, 16.059], [-3.783, 7.418, 16.109], [-2.254, 9.644, 16.151], [1.758, 2.7, 16.169], [-3.927, 5.027, 17.188], [1.883, 5.084, 17.247], [-2.07, 3.718, 17.411], [-0.189, 2.347, 17.556], [0.038, 6.302, 17.593], [-4.116, 9.295, 17.644], [-5.849, 6.362, 17.662], [-1.993, 7.784, 17.65], [-3.977, 7.123, 18.79], [-5.941, 4.343, 18.781], [1.856, 2.954, 18.775], [-0.064, 0.234, 18.769], [-0.071, 4.337, 18.823], [-2.029, 1.585, 18.8], [-2.042, 5.714, 18.756], [-3.963, 2.982, 18.71], [-5.954, 6.433, 20.112], [-3.983, 9.205, 20.094], [-0.074, 2.27, 20.108], [1.897, 5.046, 20.028], [-2.029, 3.652, 20.054], [-0.082, 6.445, 20.073], [-3.993, 5.039, 20.033], [-2.022, 7.822, 20.092], [-0.062, 0.195, 21.391], [1.892, 2.958, 21.384], [-2.041, 1.566, 21.354], [-0.06, 4.366, 21.357], [-3.99, 2.972, 21.354], [-2.037, 5.739, 21.357], [-5.938, 4.362, 21.402], [-3.994, 7.112, 21.391], [-5.939, 6.436, 22.745], [-3.991, 9.196, 22.677], [-0.068, 2.282, 22.67], [1.901, 5.029, 22.639], [-2.026, 3.67, 22.615], [-0.081, 6.424, 22.689], [-3.977, 5.051, 22.682], [-2.044, 7.814, 22.687], [-0.059, 0.214, 23.998], [1.876, 2.958, 24.008], [-2.033, 1.595, 23.87], [-0.091, 4.353, 23.925], [-3.979, 2.967, 23.908], [-2.017, 5.723, 23.975], [-5.951, 4.354, 24.005], [-3.982, 7.112, 24.034]]}, "structure_relaxed_in_r2scan": {"lattice_angstrom": [[3.921, 5.545, 0.0], [-7.841, 5.545, 0.0], [-2.352, 0.718, 39.1]], "species": ["V", "V", "V", "V", "V", "V", "V", "V", "Ni", "Ni", "Ni", "Ni", "Ge", "Ni", "Ni", "Ni", "Si", "Si", "Si", "Ge", "Si", "Ni", "Ni", "Ni", "Ge", "Si", "Ni", "Ni", "Ge", "Ni", "Ge", "Si", "Si", "Ge", "Ge", "Si", "Ge", "Si", "Si", "Si", "Ge", "Ge", "Ge", "Si", "Si", "Si", "Ge", "Ge", "Ge", "Si", "Si", "Si", "Ge", "Ge", "Ge", "Si", "Si", "Si", "Ge", "Ge", "Ge", "Si", "Si", "Si", "Ge", "Ge", "Ge", "Si", "Si", "Si", "Ge", "Ge", "Ge", "Si", "Si", "Si", "Ge", "Ge", "Ge", "Ge", "Ge", "Si", "Si", "Ge", "Si", "Si", "Ge", "Si", "Ge", "Si", "Ge", "Ni", "Si", "Ge", "Ni", "Ge", "Ni", "Ni", "Si", "Ge", "Ge", "Ni", "Si", "Ni", "Ni", "Ni", "Ni", "Si", "Si", "Si", "Ge", "Ge", "Si", "Ni", "Ni", "Ni", "Ni", "Ni", "Ni", "Ni", "Ni", "V", "V", "V", "V", "V", "V", "V", "V", "Ni", "Ni", "Ni", "Ni", "Ni", "Ni", "Ni", "Ni", "Ni", "Ni", "Ni", "Ni", "Ni", "Ni", "Ni", "Ni", "V", "V", "V", "V", "V", "V", "V", "V", "Ni", "Ni", "Ni", "Ni", "Ni", "Ni", "Ni", "Ni", "Ni", "Ni", "Ni", "Ni", "Ni", "Ni", "Ni", "Ni"], "cartesian_positions_angstrom": [[-1.645, 8.487, -13.971], [-3.752, 9.993, -13.998], [0.312, 2.892, -13.959], [0.525, 7.0, -13.856], [-5.562, 7.099, -13.838], [-1.704, 4.339, -13.882], [2.337, 5.734, -13.539], [-3.611, 5.753, -13.555], [-5.754, 4.848, -12.464], [-3.44, 8.096, -12.413], [-1.458, 6.544, -12.46], [-3.767, 3.482, -12.409], [0.16, 4.702, -12.188], [-1.457, 2.612, -12.083], [0.523, 1.182, -12.042], [2.033, 3.345, -11.979], [-4.026, 10.191, -11.542], [-4.967, 6.763, -11.358], [-2.258, 4.689, -11.191], [0.561, 7.105, -11.154], [-1.706, 8.575, -11.025], [-0.579, 3.78, -9.879], [-2.709, 6.744, -10.304], [-4.408, 4.768, -10.237], [-0.898, 1.426, -10.026], [1.664, 4.301, -9.89], [-4.22, 8.761, -9.746], [-6.422, 7.47, -9.688], [-6.622, 5.092, -9.3], [0.954, 6.228, -9.057], [-4.182, 6.479, -8.602], [-1.146, 7.129, -8.603], [-1.878, 2.795, -8.072], [-4.06, 3.786, -7.993], [0.196, 4.306, -7.687], [-5.71, 8.334, -7.66], [-3.486, 9.274, -7.304], [-3.996, 5.396, -6.004], [-7.89, 5.564, -5.848], [-0.034, 5.688, -5.782], [-2.105, 6.964, -6.076], [-5.897, 6.852, -5.782], [1.978, 7.03, -5.957], [-1.96, 8.317, -3.921], [-5.881, 8.317, -3.921], [-1.96, 2.772, -3.921], [-3.921, 4.158, -3.921], [-3.921, 9.703, -3.921], [0.0, 4.158, -3.921], [-3.921, 5.545, -1.96], [0.0, 0.0, -1.96], [0.0, 5.545, -1.96], [-1.96, 6.931, -1.96], [-5.881, 6.931, -1.96], [1.96, 6.931, -1.96], [-1.96, 8.317, 0.0], [-5.881, 8.317, 0.0], [-1.96, 2.772, 0.0], [-3.921, 4.158, 0.0], [-3.921, 9.703, 0.0], [0.0, 4.158, 0.0], [-3.921, 5.545, 1.96], [-7.841, 5.545, 1.96], [0.0, 5.545, 1.96], [-1.96, 6.931, 1.96], [-5.881, 6.931, 1.96], [1.96, 6.931, 1.96], [-1.96, 8.317, 3.921], [1.96, 2.772, 3.921], [-1.96, 2.772, 3.921], [-3.921, 4.158, 3.921], [-3.921, 9.703, 3.921], [0.0, 4.158, 3.921], [-3.926, 5.535, 5.892], [-7.827, 5.556, 5.858], [-0.005, 5.545, 5.862], [-1.961, 6.923, 5.904], [-5.869, 6.947, 5.908], [1.958, 6.923, 5.858], [-3.89, 9.701, 7.786], [-0.01, 4.141, 7.792], [-1.965, 2.764, 7.797], [-5.866, 8.356, 7.874], [-3.921, 4.183, 7.886], [-1.942, 8.301, 7.886], [-7.732, 5.56, 9.708], [1.959, 6.855, 9.715], [-0.048, 5.523, 9.73], [-5.886, 7.095, 9.926], [-3.943, 5.519, 9.923], [-1.918, 7.109, 10.02], [-2.006, 5.11, 11.355], [-2.465, 2.888, 11.455], [-2.902, 9.749, 11.506], [-4.43, 3.99, 11.515], [0.575, 4.208, 11.618], [1.297, 2.117, 12.239], [-1.918, 7.684, 12.358], [-5.152, 5.851, 12.508], [2.425, 6.404, 12.872], [-4.343, 8.268, 12.879], [-1.015, 3.425, 13.156], [-1.098, 5.762, 13.35], [0.486, 7.753, 13.427], [-7.18, 5.568, 13.611], [-3.36, 6.228, 13.892], [-4.814, 4.208, 14.058], [0.424, 2.19, 14.448], [-1.978, 7.894, 14.694], [-2.617, 4.093, 14.827], [-4.472, 9.558, 15.058], [0.593, 6.081, 15.131], [-5.429, 6.094, 15.175], [-1.674, 2.051, 15.456], [-0.264, 4.038, 15.651], [-1.792, 5.976, 15.941], [0.152, 0.484, 16.072], [-0.165, 8.262, 16.062], [-3.794, 7.414, 16.113], [-2.235, 9.661, 16.158], [1.772, 2.718, 16.173], [-3.926, 5.036, 17.141], [1.878, 5.083, 17.192], [-2.067, 3.704, 17.455], [-0.185, 2.346, 17.538], [0.05, 6.339, 17.616], [-4.11, 9.296, 17.665], [-5.833, 6.354, 17.666], [-1.989, 7.781, 17.636], [-3.976, 7.136, 18.793], [-5.951, 4.341, 18.789], [1.858, 2.956, 18.774], [-0.065, 0.241, 18.758], [-0.065, 4.346, 18.803], [-2.028, 1.584, 18.807], [-2.046, 5.715, 18.751], [-3.963, 2.995, 18.72], [-5.963, 6.435, 20.117], [-3.976, 9.205, 20.104], [-0.071, 2.275, 20.106], [1.902, 5.045, 20.028], [-2.021, 3.658, 20.06], [-0.091, 6.448, 20.078], [-3.993, 5.044, 20.048], [-2.02, 7.826, 20.097], [-0.057, 0.198, 21.397], [1.898, 2.951, 21.391], [-2.03, 1.568, 21.364], [-0.051, 4.363, 21.353], [-3.99, 2.977, 21.358], [-2.045, 5.743, 21.363], [-5.943, 4.365, 21.42], [-3.997, 7.124, 21.396], [-5.938, 6.434, 22.759], [-3.991, 9.2, 22.698], [-0.072, 2.285, 22.681], [1.904, 5.028, 22.646], [-2.024, 3.674, 22.619], [-0.077, 6.428, 22.687], [-3.972, 5.047, 22.691], [-2.045, 7.823, 22.689], [-0.063, 0.213, 24.012], [1.873, 2.965, 24.023], [-2.041, 1.592, 23.895], [-0.084, 4.358, 23.929], [-3.981, 2.955, 23.925], [-2.007, 5.736, 23.964], [-5.948, 4.34, 24.036], [-3.974, 7.129, 24.044]]}}], "notes_on_the_results": {"notes": ["in all of its cells the two crystals have mixed, so the interface isn't abrupt: the barrier there is that of the mixed layer found, and not of the contact's own crystal and face, and the interface energy includes the heat of that reaction, as far as this thin cell and short search let it go", "the search could add or remove atoms at the chemical potentials given, as if from a reservoir, and the interface energy includes what that gained; had the two crystals been their only source, with pure elements left over, the same cells would give 0.40 J/m², or less if those elements reacted in turn"]}, "run_times": ["structure search with the learned potential PET-MAD, 8 runs (102 to 220 atoms): 578 to 1,521 s each on 16 vCPUs (AMD EPYC, Intel Xeon).", "r²SCAN relaxation in our DFT code, 4 runs (102 to 219 atoms): 141 to 481 s each on 16 vCPUs (AMD EPYC).", "r²SCAN single point in our DFT code (211 atoms): 951 s on 60 vCPUs (Intel Xeon).", "r²SCAN single point in our DFT code, 2 runs (102 to 169 atoms): 107 to 317 s each on 16 vCPUs (AMD EPYC, Intel Xeon).", "r²SCAN single point in our DFT code (219 atoms): 191 s on 60 vCPUs (Intel Xeon)."]}